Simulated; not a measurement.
{"material": "amorphous SiO₂/largely crystalline HfO₂ with an oxide layer of 75% Ge and 25% Ta", "family": "dipole layers between amorphous silica and largely crystalline hafnia", "design": {"dopant": "Ta", "codopant": "Ge", "share": 75}, "added_cations_1e14_per_cm2": {"Ge": 5.44, "Ta": 1.81}, "method": "Learned potentials made this structure. NEP89 quenched the two films, and PET-MAD relaxed them, and then, with every mass set to 25 u, melted the middle of the stack at 5000 K, held it at 3200 K for 4.5 ps, cooled it to 1400 K in 9 ps and then to 100 K, and relaxed it. r²SCAN at 500 eV (PAW, Γ point, dipole correction) then relaxed it for up to 12 steps, towards 0.12 eV/Å. Atoms tagged 0 stayed where the potentials put them, and those tagged 2 moved as one body. The undoped stacks' and crystalline oxides' values were calculated beforehand in the DFT code, with the same PAW files. A threshold shift is the vacuum step of a blank, which is the same stack with a layer of HfO₂, less this stack's.", "check_against_measurements": "This method missed its check: for six elements, differences between mean shifts were 0.32 V off, where 0.25 was allowed and predicting no change gives 0.44. That supports a large change's direction, and not its size. The other quantities are unchecked. No measured shift was compared for Ge.", "limits": "There is no silicon channel, gate metal or fixed charge, and the layer was put at the interface by hand. The potentials have no explicit long-range electrostatics. PET-MAD's energies favour large dipoles more than r²SCAN's do, so it probably exaggerates differences between layers. The slab's free faces can set its gap. The melt's height is fixed by an assumed volume for each oxide, which the added thickness mostly repeats.", "note": "This is one small glass. Its step scatters from glass to glass by 0.6 to 1.2 V, depending on the layer, so only the mean of many is a prediction. A state's shares are as the DFT code divides it among the atoms, and another division would give other shares.", "zero_of_the_shifts": "The blank only adds HfO₂ to HfO₂, which should shift nothing, yet its vacuum step lies 0.26 ± 0.05 V from that of the stack with no layer, for an unknown cause. So the zero of these shifts is unsure by about that much, and those from the blank were mostly more negative than the measured ones. This layer's mean shift is negative from the blank and positive from the stack with no layer, so the calculation doesn't show which way it moves a threshold.", "threshold_shift_of_all_cells_V": {"mean": -0.209, "standard_error": 0.072, "cells": 126, "mean_from_the_stack_with_no_layer": 0.06}, "r2SCAN": {"vacuum_step_hafnia_less_silica_eV": -1.553, "slab_gap_eV": 3.208, "highest_filled_state_shares": {"O": 0.95, "Si": 0.0, "Hf": 0.05, "Ge": 0.0, "Ta": 0.0}, "lowest_empty_state_shares": {"O": 0.4, "Si": 0.0, "Hf": 0.12, "Ge": 0.07, "Ta": 0.41}, "threshold_shift_V": 0.463, "largest_force_left_eV_per_angstrom": 0.091, "dopants": {"Ge": {"effective_coordination_number": 4.0, "oxygen_bond_angstrom": 1.765, "share_of_its_oxygens_on_Si": 0.06, "share_of_its_oxygens_on_Hf": 0.5}, "Ta": {"effective_coordination_number": 4.75, "oxygen_bond_angstrom": 1.918, "share_of_its_oxygens_on_Si": 0.2, "share_of_its_oxygens_on_Hf": 0.5}}, "Si_O_Si_bridges": 46, "oxygens_on_one_Si": 4, "O_O_bonds": 0}, "structure_from_the_learned_potentials": {"cell_angstrom": [10.5, 10.5, 29.0], "elements": "O O O Si O O Si Si O O O O O O Si O O Si Si O O O Si O O Si Si Si Si O O O Si Si O O O O O O O O O Si O Si O O O O O O Si Si Si O Si O Si O Si O O Si O Si Si O O O O O O O Hf Hf O O O Hf O O O Hf O Hf Hf O O O O Hf O Hf O O Hf O Hf O Hf O O Hf O Hf O O O O O O Hf O O O O Hf Hf Hf O O O O O Hf O Hf O O O Hf Hf Hf O O Hf O Hf O O O O O O O O O O O O Ge Ta O Ge O Ge O O Ge O Ge O Ta O Ge O O O", "tags": "0101010001001100011110011111000000101000011100110011001110000000111100112121111221111222211111112111122221221222211122112221111212112112212211211111111111111111111111111", "positions_angstrom": [[1.491, 1.993, 8.66], [2.316, 4.098, 10.056], [9.067, 2.102, 5.155], [4.67, 8.921, 11.536], [9.126, 8.83, 7.312], [1.576, 5.936, 11.62], [10.117, 4.784, 8.036], [3.852, 3.66, 6.324], [1.049, 8.034, 7.379], [4.774, 8.584, 9.973], [8.272, 7.332, 5.312], [5.706, 0.946, 7.882], [7.129, 2.12, 9.678], [0.383, 10.108, 8.873], [5.2, 6.271, 6.938], [8.322, 10.027, 5.117], [3.523, 3.583, 7.884], [0.827, 0.901, 9.701], [1.014, 4.68, 10.766], [0.425, 3.652, 11.852], [0.832, 8.331, 11.788], [2.605, 4.09, 5.411], [10.39, 8.672, 8.315], [1.859, 0.583, 10.922], [7.186, 7.169, 13.954], [7.033, 2.18, 11.307], [7.387, 9.734, 11.192], [9.896, 2.416, 11.835], [1.323, 4.971, 5.786], [8.034, 4.657, 5.508], [4.728, 7.453, 5.932], [4.507, 6.543, 8.386], [7.152, 0.854, 8.633], [3.943, 8.838, 6.228], [2.421, 7.525, 9.782], [4.949, 4.838, 6.234], [10.314, 4.852, 9.642], [9.481, 3.463, 7.332], [6.614, 1.457, 5.436], [8.233, 0.871, 7.414], [0.058, 4.29, 5.046], [7.295, 10.01, 9.569], [0.664, 5.177, 17.305], [3.781, 7.843, 8.981], [1.112, 4.947, 7.414], [1.286, 8.006, 5.766], [10.041, 1.528, 10.484], [3.791, 1.978, 10.031], [4.82, 10.1, 5.801], [6.773, 6.34, 7.199], [8.354, 2.988, 11.856], [9.954, 7.775, 9.655], [9.26, 3.594, 5.715], [5.319, 1.043, 6.291], [2.802, 2.892, 9.117], [3.498, 7.925, 12.148], [3.299, 1.2, 11.384], [9.29, 6.03, 7.397], [9.034, 8.709, 5.688], [0.013, 8.662, 5.038], [8.076, 6.075, 6.315], [2.578, 8.879, 5.378], [1.52, 6.485, 5.289], [8.101, 0.973, 5.791], [6.242, 8.807, 11.909], [2.124, 7.442, 11.378], [9.829, 7.898, 11.309], [9.664, 6.043, 15.227], [3.565, 8.89, 7.807], [4.25, 2.17, 5.895], [4.268, 10.461, 11.77], [7.292, 0.68, 11.87], [6.987, 5.483, 23.255], [0.346, 8.357, 14.72], [4.275, 5.72, 23.355], [9.708, 8.939, 19.743], [9.909, 3.253, 15.755], [5.185, 9.057, 14.948], [7.162, 8.291, 16.539], [4.392, 1.818, 23.395], [8.299, 0.369, 23.397], [9.434, 3.783, 18.798], [4.881, 2.674, 17.801], [7.061, 7.04, 18.208], [6.684, 1.74, 14.319], [7.056, 7.411, 22.569], [1.493, 3.676, 21.786], [5.353, 7.433, 23.788], [0.073, 3.6, 23.374], [6.403, 0.463, 16.903], [3.337, 9.375, 21.223], [8.471, 2.492, 14.404], [2.122, 2.927, 16.246], [8.924, 4.644, 16.976], [8.512, 1.43, 21.005], [2.273, 6.106, 20.172], [9.649, 9.191, 23.19], [0.25, 7.372, 20.128], [9.973, 1.933, 19.529], [3.902, 3.782, 20.132], [6.646, 2.082, 18.607], [8.116, 8.169, 23.962], [8.402, 6.293, 21.424], [9.265, 5.22, 22.949], [5.782, 2.067, 21.962], [8.194, 10.07, 17.067], [2.806, 2.227, 22.313], [4.985, 5.507, 21.54], [8.473, 1.055, 18.419], [2.421, 5.133, 22.792], [3.07, 0.109, 23.554], [8.574, 9.124, 21.48], [6.477, 3.989, 21.807], [4.012, 9.911, 17.587], [6.002, 0.454, 19.828], [1.322, 3.539, 19.633], [10.348, 6.88, 23.435], [4.264, 9.047, 23.024], [4.154, 5.75, 19.607], [4.482, 9.694, 19.543], [4.722, 3.768, 23.87], [5.583, 0.128, 23.515], [8.11, 3.407, 22.853], [6.928, 3.442, 19.99], [8.962, 6.257, 18.415], [0.238, 5.474, 19.336], [1.606, 7.588, 16.756], [9.476, 1.912, 22.732], [5.878, 5.378, 18.567], [0.297, 0.463, 23.342], [7.304, 5.756, 16.543], [5.573, 4.556, 16.678], [6.919, 0.227, 21.889], [3.105, 2.616, 18.836], [9.286, 0.79, 15.748], [2.968, 7.461, 23.25], [1.778, 0.331, 21.821], [1.971, 5.528, 14.946], [1.385, 6.938, 22.043], [5.89, 8.882, 21.622], [0.453, 1.99, 21.353], [0.103, 5.136, 21.375], [0.927, 8.907, 22.158], [3.074, 0.93, 19.801], [3.299, 2.097, 12.725], [10.107, 9.278, 17.517], [4.817, 3.817, 14.892], [3.466, 4.878, 17.608], [8.084, 4.431, 14.038], [4.999, 6.412, 15.917], [9.978, 1.739, 13.303], [0.854, 9.114, 16.28], [0.568, 1.695, 16.113], [4.229, 1.04, 15.097], [6.088, 7.577, 15.269], [1.565, 0.099, 15.746], [8.539, 6.086, 13.766], [9.326, 6.594, 12.24], [7.322, 3.295, 16.932], [0.787, 6.763, 15.352], [5.094, 7.703, 19.21], [2.148, 4.665, 16.474], [8.801, 9.092, 11.588], [4.916, 2.316, 13.844], [7.902, 8.854, 18.822], [4.906, 10.339, 16.148], [0.338, 10.49, 20.056], [5.753, 2.77, 12.063], [0.648, 1.548, 17.893]]}, "structure_after_r2SCAN": {"cell_angstrom": [10.5, 10.5, 29.0], "elements": "O O O Si O O Si Si O O O O O O Si O O Si Si O O O Si O O Si Si Si Si O O O Si Si O O O O O O O O O Si O Si O O O O O O Si Si Si O Si O Si O Si O O Si O Si Si O O O O O O O Hf Hf O O O Hf O O O Hf O Hf Hf O O O O Hf O Hf O O Hf O Hf O Hf O O Hf O Hf O O O O O O Hf O O O O Hf Hf Hf O O O O O Hf O Hf O O O Hf Hf Hf O O Hf O Hf O O O O O O O O O O O O Ge Ta O Ge O Ge O O Ge O Ge O Ta O Ge O O O", "tags": "0101010001001100011110011111000000101000011100110011001110000000111100112121111221111222211111112111122221221222211122112221111212112112212211211111111111111111111111111", "positions_angstrom": [[1.491, 1.993, 8.66], [2.326, 4.112, 10.051], [9.067, 2.102, 5.155], [4.694, 8.978, 11.519], [9.126, 8.83, 7.312], [1.618, 5.988, 11.601], [10.117, 4.784, 8.036], [3.852, 3.66, 6.324], [1.049, 8.034, 7.379], [4.799, 8.618, 9.962], [8.272, 7.332, 5.312], [5.706, 0.946, 7.882], [7.179, 2.154, 9.619], [0.356, 10.12, 8.888], [5.2, 6.271, 6.938], [8.322, 10.027, 5.117], [3.523, 3.583, 7.884], [0.818, 0.915, 9.706], [1.038, 4.738, 10.752], [0.45, 3.735, 11.854], [0.878, 8.41, 11.729], [2.605, 4.09, 5.411], [10.39, 8.672, 8.315], [1.871, 0.583, 10.906], [7.449, 7.492, 13.768], [7.073, 2.265, 11.239], [7.418, 9.803, 11.193], [9.906, 2.516, 11.831], [1.323, 4.971, 5.786], [8.034, 4.657, 5.508], [4.728, 7.453, 5.932], [4.507, 6.543, 8.386], [7.152, 0.854, 8.633], [3.943, 8.838, 6.228], [2.448, 7.551, 9.773], [4.949, 4.838, 6.234], [10.329, 4.877, 9.636], [9.481, 3.463, 7.332], [6.614, 1.457, 5.436], [8.233, 0.871, 7.414], [0.058, 4.29, 5.046], [7.306, 10.027, 9.568], [0.981, 5.61, 16.922], [3.809, 7.856, 8.981], [1.112, 4.947, 7.414], [1.286, 8.006, 5.766], [10.068, 1.58, 10.512], [3.795, 1.973, 9.983], [4.82, 10.1, 5.801], [6.773, 6.34, 7.199], [8.372, 3.094, 11.786], [9.967, 7.784, 9.626], [9.26, 3.594, 5.715], [5.319, 1.043, 6.291], [2.794, 2.902, 9.109], [3.527, 7.984, 12.134], [3.301, 1.226, 11.344], [9.29, 6.03, 7.397], [9.034, 8.709, 5.688], [0.013, 8.662, 5.038], [8.076, 6.075, 6.315], [2.578, 8.879, 5.378], [1.52, 6.485, 5.289], [8.101, 0.973, 5.791], [6.266, 8.88, 11.89], [2.159, 7.492, 11.366], [9.877, 7.991, 11.251], [9.882, 6.265, 14.994], [3.565, 8.89, 7.807], [4.25, 2.17, 5.895], [4.289, 10.517, 11.755], [7.295, 0.767, 11.832], [7.329, 5.864, 22.917], [0.423, 8.572, 14.546], [4.617, 6.102, 23.017], [10.052, 9.295, 19.418], [10.178, 3.594, 15.467], [5.415, 9.393, 14.685], [7.338, 8.598, 16.326], [4.733, 2.199, 23.056], [8.641, 0.75, 23.059], [9.759, 4.125, 18.457], [5.194, 3.026, 17.488], [7.364, 7.334, 17.965], [6.692, 2.005, 14.135], [7.398, 7.792, 22.231], [1.834, 4.058, 21.448], [5.695, 7.814, 23.45], [0.414, 3.982, 23.036], [6.64, 0.769, 16.644], [3.654, 9.725, 20.9], [8.462, 2.728, 14.447], [2.366, 3.239, 15.987], [9.209, 4.976, 16.667], [8.843, 1.81, 20.686], [2.571, 6.43, 19.844], [9.991, 9.572, 22.852], [0.582, 7.732, 19.804], [10.301, 2.266, 19.187], [4.18, 4.131, 19.804], [6.943, 2.423, 18.303], [8.457, 8.55, 23.624], [8.744, 6.675, 21.086], [9.607, 5.601, 22.611], [6.124, 2.448, 21.624], [8.416, 10.351, 16.858], [3.147, 2.608, 21.975], [5.327, 5.889, 21.202], [8.738, 1.367, 18.17], [2.762, 5.514, 22.454], [3.411, 0.491, 23.216], [8.916, 9.505, 21.142], [6.819, 4.37, 21.469], [4.269, 10.166, 17.347], [6.307, 0.827, 19.519], [1.633, 3.892, 19.254], [10.69, 7.261, 23.097], [4.606, 9.428, 22.686], [4.454, 6.092, 19.292], [4.82, 10.018, 19.265], [5.064, 4.149, 23.531], [5.925, 0.509, 23.177], [8.452, 3.789, 22.515], [7.255, 3.812, 19.646], [9.288, 6.595, 18.091], [0.55, 5.834, 19.003], [1.946, 8.003, 16.461], [9.818, 2.294, 22.393], [6.139, 5.68, 18.235], [0.639, 0.844, 23.004], [7.558, 6.067, 16.293], [5.829, 4.881, 16.348], [7.261, 0.609, 21.551], [3.393, 2.968, 18.489], [9.438, 1.133, 15.616], [3.31, 7.842, 22.912], [2.12, 0.712, 21.483], [2.217, 5.89, 14.634], [1.726, 7.319, 21.705], [6.231, 9.263, 21.283], [0.789, 2.378, 21.006], [0.423, 5.49, 21.031], [1.268, 9.288, 21.82], [3.389, 1.3, 19.486], [3.293, 2.208, 12.627], [10.367, 9.6, 17.237], [4.848, 4.13, 14.661], [3.752, 5.201, 17.279], [8.131, 4.664, 13.951], [5.231, 6.697, 15.58], [9.988, 1.912, 13.321], [1.08, 9.45, 15.957], [0.783, 2.031, 15.739], [4.316, 1.337, 14.987], [6.301, 7.913, 15.016], [1.712, 0.412, 15.294], [8.676, 6.275, 13.633], [9.404, 6.644, 12.074], [7.644, 3.529, 16.495], [0.996, 7.028, 15.23], [5.422, 8.02, 18.943], [2.472, 4.974, 16.108], [8.852, 9.184, 11.562], [4.929, 2.585, 13.671], [8.194, 9.154, 18.576], [5.137, 10.636, 15.916], [0.672, 10.854, 19.732], [5.754, 2.915, 11.878], [0.897, 1.824, 17.522]]}, "run_times": ["melt and quench of 2 cells with the learned potential PET-MAD, 64 runs (169 atoms): 2,138 to 6,758 s each on 4 vCPUs (AMD EPYC, Intel Xeon).", "r²SCAN relaxation, 127 runs (169 atoms): 109 to 902 s each on 16 vCPUs (AMD EPYC, Intel Xeon).", "HSE06 single point, 4 runs (169 atoms): 449 to 876 s each on 16 vCPUs (AMD EPYC, Intel Xeon)."]}